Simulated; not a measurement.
{"formula": "NbNi5", "space_group": "Cmmm", "property": "relaxed structure and formation energy", "method": {"name": "r²SCAN", "program": "dft", "known_error": "On alloys and other crystals with few anions or none in our tests, it missed measured formation enthalpies by 0.05 eV per atom and volumes by 1.5% on average. Its competing phases and elements may have used any of our builds. Put on one zero, their energies agreed within 0.13 meV per atom in nine of ten, but about one magnetic run in fifty ended in another state."}, "notes": ["A learned potential took the relaxation's first steps, and DFT finished it. No distortion of lower symmetry was looked for, except any that an order of spins or orbitals brings, so the crystal may be unstable against one.", "The hull is built from a list of measured and predicted phases of these elements, in the same method. Most of those were relaxed by a learned potential and then loosely by DFT, which in a few left the potential's cell as it was.", "In our tests the cohesive energies of 22 transition metals missed by 0.4 eV per atom on average, and a compound carries its elements' errors in proportion.", "The states at the Fermi level are averaged over about 0.1 eV.", "A label such as Ni1 counts that element's sites, in the structure's order.", "The formation energy is relative to bcc Nb and ferromagnetic fcc Ni."], "caution": "Some of these results are doubtful; see the notes after them.", "values": {"formation_energy_eV_per_atom": -0.151, "energy_above_hull_meV_per_atom": 37, "cohesive_energy_eV_per_atom": 5.1, "band_gap_eV": 0.0, "states_at_fermi_level_per_eV_per_atom": 0.76, "unenhanced_sommerfeld_coefficient_mJ_per_K2_per_mol_of_atoms": 1.79, "density_g_per_cm3": 9.29, "volume_Å3_per_atom": 11.51, "magnetic_order": "none", "dimensions_of_bonding": 3, "is_polar": false, "nearest_neighbours_Å": {"Ni–Ni": 2.45, "Nb–Ni": 2.53}, "neighbours": {"Nb": "12 Ni (4 at 2.53, 4 at 2.55 and 4 at 2.56 Å) [cuboctahedron]", "Ni1": "8 Ni (4 at 2.53 and 4 at 2.56 Å) and 4 Nb at 2.55 Å [cuboctahedron]", "Ni2": "10 Ni at 2.49 to 2.55 Å and 2 Nb at 2.53 Å [cuboctahedron]", "Ni3": "10 Ni at 2.45 to 2.56 Å and 2 Nb at 2.56 Å [cuboctahedron]"}, "shortest_distances_of_other_pairs_Å": {"Nb–Nb": 3.6}, "lowest_mixture_of_other_formulas": [{"formula": "NbNi3", "space_group": "Pmmn", "share_of_atoms": 0.667, "formation_energy_eV_per_atom": -0.281, "structure_is_from": "the Materials Project"}, {"formula": "Ni", "share_of_atoms": 0.333}], "energy_above_that_mixture_meV_per_atom": 37}, "structure": {"cell": {"a": 3.597, "b": 10.602, "c": 3.622}, "sites": [["Nb", "2a", 0, 0, 0], ["Ni", "2c", 0.5, 0, 0.5], ["Ni", "4i", 0, 0.3327, 0], ["Ni", "4j", 0, 0.1712, 0.5]], "relaxed_in": "r²SCAN", "before_relaxation": {"source": "a calculated one from the Alexandria database", "space_group": "Cmmm", "cell": {"a": 3.646, "b": 10.741, "c": 3.662}, "sites": [["Nb", "2a", 0, 0, 0], ["Ni", "2c", 0.5, 0, 0.5], ["Ni", "4i", 0, 0.3328, 0], ["Ni", "4j", 0, 0.171, 0.5]]}}, "notes_on_the_results": {"notes": ["Another structure of this formula, one from Alexandria in space group F-43m, lies 26 meV per atom below the crystal. That structure has a formation energy of −0.177 eV per atom and 11.6 Å³ per atom, and is listed with 6 atoms in its primitive cell. On its own mesh of k-points, that structure's gap is zero in r²SCAN.", "No lower state came from starting with parallel or opposed spins."]}, "run_times": {"relaxation_and_ground_state": ["The learned potential PET-OMat, first guess at the structure, which DFT may not use (6 atoms): 7 s on 4 vCPUs (Intel Xeon).", "r²SCAN single point, 12 runs: from 6 s (6 atoms, 600 k-points, light settings) to 62 s (12 atoms, 300 k-points, spin-polarised, light settings) on 4 vCPUs, summing to 3.5 min.", "r²SCAN single point (12 atoms, 240 k-points, spin-polarised, light settings): 18 s on 16 vCPUs (Intel Xeon).", "r²SCAN relaxation (6 atoms, 540 k-points, 6 steps): 15 s on 4 vCPUs (AMD EPYC).", "r²SCAN single point with band energies (6 atoms, 648 k-points, bands at 492 k-points): 10 s on 16 vCPUs (Intel Xeon).", "Together these used 23 vCPU-minutes."]}}